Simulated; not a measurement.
{"formula": "FeCoP2", "space_group": "Pmc2_1", "property": "electric field gradients and quadrupole couplings", "method": {"name": "r²SCAN", "program": "dft", "known_error": "In our tests on 74 crystals, none a known magnet or with a U, 83 quadrupole couplings lay typically 10% from the measured ones, but small ones can be far off, and in four salts with nearly degenerate d orbitals Fe's Mössbauer splittings were mostly 1.6 to 3 times too large."}, "notes": ["The gradients are for atoms at rest. Vzz is the tensor's principal value of largest size. A coupling is the size of eQVzz/h, for the isotope's tabulated quadrupole moment Q (Stone, IAEA, INDC(NDS)-0833, 2021). A site's number counts its element's sites in the structure's order.", "The remaining notes are on the crystal's structure and ground state.", "r²SCAN puts the magnetic metals Cr, Fe and Co too low in energy beside many of their compounds, so one that has been made can seem unstable, most of all where that element is among its competing phases.", "r²SCAN can give a metal moments that are too large, or that the real one lacks, and can choose the wrong order."], "caution": "Some of these results are doubtful; see the notes after them.", "values": {"sites": {"Fe": {"Vzz_1e21_V_per_m2": -4.64, "asymmetry": 0.99}, "Co": {"Vzz_1e21_V_per_m2": 1.37, "asymmetry": 0.46, "isotope": "59Co", "quadrupole_coupling_size_MHz": 14.0, "highest_NQR_line_MHz": 2.93}, "P1": {"Vzz_1e21_V_per_m2": -5.35, "asymmetry": 0.52}, "P2": {"Vzz_1e21_V_per_m2": 5.37, "asymmetry": 0.62}}}, "structure": {"cell": {"a": 3.208, "b": 5.579, "c": 5.011}, "sites": [["Fe", "2a", 0, 0.0515, 0], ["Co", "2b", 0.5, 0.4535, -0.0031], ["P", "2a", 0, 0.3249, 0.3113], ["P", "2b", 0.5, 0.1701, 0.6923]], "relaxed_in": "r²SCAN", "starting_structure": "a calculated one from the Open Quantum Materials Database"}, "ground_state": {"method": "r²SCAN", "program": "dft", "energy_above_hull_meV_per_atom": 4, "magnetic_order": "ferromagnetic", "kind_of_order_is_decided_in_this_method": false}, "notes_on_the_results": {"notes": ["By Löwdin's projections, Co's d orbitals hold 8.01 electrons, and dxy + dx²−y² − (dxz + dyz)/2 − dz² is +0.08, with z along the axis of Vzz. These counts move charge from anions to cations, so they compare only between sites with like neighbours, and to about 0.03 electron. A positive imbalance makes Vzz more positive, but uneven p orbitals, which aren't counted, often outweigh it.", "At Fe, P1 and P2, a coarser mesh of k-points may change the gradient by up to a quarter, or by 0.04 × 10²¹ V/m² where it is small.", "The gradients are those of the magnetic state, whose order, uneven filling of the orbitals or slight distortion can give a site a gradient or an asymmetry that the structure's symmetry forbids. Where it makes a site's atoms differ, the largest is given. Vzz runs from +1.29 to +1.37 at Co, from −4.64 to +1.12 at Fe, from −5.35 to −4.87 at P1 and from +4.66 to +5.37 at P2. An NQR line leaves out the hyperfine field of that order, which would split it.", "Where the asymmetry is near 1, Vzz's sign and axis say little.", "The remaining notes are on the crystal's structure and ground state.", "The magnetic order is undecided, since the lowest states are too close to rank with confidence.", "In its magnetic order, a distortion strains the crystal by up to 0.3% and shifts atoms by up to 0.03 Å, which is averaged out in the structure that is given."]}, "run_times": {"this_property": ["r²SCAN single point with electric field gradients, 2 runs (8 atoms, spin-polarised): 3.4 min (2,016 k-points) and 3.9 min (4,160 k-points) on 16 vCPUs.", "r²SCAN single point (8 atoms, 924 k-points, spin-polarised): 67 s on 16 vCPUs (AMD EPYC).", "Together these used 2.2 vCPU-hours."]}}